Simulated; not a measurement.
{"formula": "LaBi3Ti3O12", "space_group": "Pc", "property": "Bader charges", "method": {"name": "r²SCAN, with Bader's analysis of the density", "program": "our DFT code", "known_error": "In our tests on over 100 crystals, our DFT code's and VASP's mean charges of an element differed by 0.01 e in the median, and by about 0.3 e at most, in perchlorates, where our DFT code's match a calculation with all the electrons."}, "notes": ["Sites are numbered by element in the order of the structure's list, and are given only where an element's atoms differ by 0.05 e or more.", "A Bader charge is not an oxidation state: in a salt it's usually smaller, and in an alloy it also counts how the atoms share the space.", "Our own script averages the atoms' charges, and gives any maximum of the density on a bond between two like atoms of a non-metal or metalloid to those atoms.", "The values leave out spin–orbit coupling."], "structure": {"cell": {"a": 16.846, "b": 5.402, "c": 5.427, "beta": 98.96}, "sites": [["La", "2a", 0.0004, 0.2475, -0.0105], ["Bi", "2a", 0.2645, 0.2603, 0.1835], ["Bi", "2a", 0.5552, 0.2296, 0.3373], ["Bi", "2a", 0.7089, 0.2717, 0.917], ["Ti", "2a", 0.129, 0.2508, 0.5686], ["Ti", "2a", 0.388, 0.2464, 0.6951], ["Ti", "2a", 0.8743, 0.2514, 0.4296], ["O", "2a", 0.0153, 0.2063, 0.4981], ["O", "2a", 0.1158, 0.4556, 0.2483], ["O", "2a", 0.141, 0.0432, 0.8481], ["O", "2a", 0.2478, 0.319, 0.5858], ["O", "2a", 0.3533, 0.0283, 0.9398], ["O", "2a", 0.3766, 0.4522, 0.375], ["O", "2a", 0.4922, 0.1967, 0.7401], ["O", "2a", 0.6311, 0.4911, 0.6027], ["O", "2a", 0.6314, 0.0095, 0.1016], ["O", "2a", 0.7688, 0.3006, 0.3683], ["O", "2a", 0.8901, 0.0072, 0.178], ["O", "2a", 0.9074, 0.4961, 0.6953]], "relaxed_in": "r²SCAN", "starting_structure": "a calculated one from the Materials Project"}, "values": {"mean_charges_e": {"La": 2.17, "Bi": 1.99, "Ti": 2.31, "O": -1.26}, "charges_of_unlike_sites_e": {"O1": -1.32, "O2": -1.29, "O3": -1.27, "O4": -1.3, "O5": -1.26, "O6": -1.26, "O7": -1.17, "O8": -1.23, "O9": -1.23, "O10": -1.19, "O11": -1.27, "O12": -1.29}, "mean_basin_volumes_Å3": {"La": 16.9, "Bi": 18.1, "Ti": 7.0, "O": 12.6}}, "ground_state": {"method": "r²SCAN", "program": "our DFT code", "energy_above_hull_meV_per_atom": 0, "magnetic_order": "none"}, "notes_on_the_results": {"notes": ["The remaining notes are on the crystal's structure and ground state.", "Without spin–orbit coupling, a wide gap in r²SCAN of an oxide of Bi is typically within about 10% of the measured edge of absorption."]}, "run_times": {"this_property": ["Our DFT code, r²SCAN single point with Bader charges (38 atoms, 84 k-points): 42 s on 16 vCPUs (AMD EPYC)."]}}